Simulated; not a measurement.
{"formula": "Sc5Sn2Bi", "space_group": "I4/mcm", "property": "Mössbauer parameters", "of": {"nucleus": "119Sn"}, "method": {"name": "r²SCAN", "program": "dft", "known_error": "In our tests its isomer shifts missed 27 measured ones by 0.12 mm/s on average, and its splittings were typically a quarter off, and too large for tin(II)."}, "notes": ["The parameters are for atoms at rest. Velocities are for the γ ray of 23.87 keV. The splitting has the sign of eQVzz, for the excited level's tabulated quadrupole moment Q of −132 mb (Stone, IAEA, INDC(NDS)-0833, 2021).", "The hyperfine field rests on the calculated magnetic order, leaves out its orbital and dipolar parts, and isn't given as a value. At Sb in Pd₂MnSb it was 15% too large (Phys. Rev. C 13, OSTI 7362589).", "The isomer shift is against CaSnO₃ or SnO₂, from the density at the nucleus by a straight line that is fitted to the measured shifts of 27 sites. How well it ranks similar crystals hasn't been tested.", "Spin–orbit coupling is left out, which can move the gradients at and beside Sn and Bi. In our tests it moved some heavy elements' by next to nothing, and Bi's in Bi₂Se₃ by over half.", "The gradients are those of the magnetic state, whose order, uneven filling of the orbitals or slight distortion can give a site a gradient or an asymmetry that the structure's symmetry forbids.", "The remaining notes are on the crystal's structure and ground state.", "r²SCAN can give a metal moments that are too large, or that the real one lacks, and can choose the wrong order."], "values": {"sites": {"Sn": {"isomer_shift_mm_per_s": 1.81, "quadrupole_splitting_mm_per_s": -0.85, "Vzz_1e21_V_per_m2": 9.75, "asymmetry": 0.58, "Vzz_axis": "at right angles to c (towards a neighbouring Sn)", "contact_hyperfine_field_T": null}}}, "structure": {"cell": {"a": 7.657, "c": 13.054}, "sites": [["Sc", "4c", 0, 0, 0], ["Sc", "16l", 0.1551, 0.6551, 0.1509], ["Sn", "8h", 0.3546, 0.8546, 0], ["Bi", "4a", 0, 0, 0.25]], "relaxed_in": "r²SCAN", "starting_structure": "a guess, made by putting other elements into a known structure and scaling its cell"}, "ground_state": {"method": "r²SCAN", "program": "dft", "energy_above_hull_meV_per_atom": 75, "magnetic_order": "ferromagnetic"}, "notes_on_the_results": {"notes": ["At Sn the calculation gives a contact hyperfine field of −11.0 T, counted as positive along the crystal's net spin moment.", "By Löwdin's projections, Sn's valence shell holds 1.43 s and 3.44 p electrons, of which the p orbital along the axis of Vzz holds 1.02 electrons, and the two across it 1.21 each on average. These counts move charge from anions to cations, so they compare only between sites with like neighbours, and to about 0.03 electron. In our tests an imbalance of under 0.2 electron followed the gradient poorly. In a few test crystals an s electron was worth about +3.6 mm/s of shift, and a p electron −0.4."]}, "run_times": {"this_property": ["r²SCAN single point with electric field gradients, 2 runs (16 atoms, spin-polarised): 30 s (245 k-points) and 41 s (600 k-points) on 16 vCPUs (Intel Xeon).", "r²SCAN single point (16 atoms, 256 k-points, spin-polarised): 39 s on 16 vCPUs (Intel Xeon).", "Together these used 29 vCPU-minutes."]}}